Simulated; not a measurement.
{"formula": "Ti2N2F", "space_group": "I4/mmm", "property": "Bader charges", "method": {"name": "r²SCAN, with Bader's analysis of the density", "program": "our DFT code", "known_error": "In our tests on over 100 crystals, our DFT code's and VASP's mean charges of an element differed by 0.01 e in the median, and by about 0.3 e at most, in perchlorates, where our DFT code's match a calculation with all the electrons."}, "notes": ["A Bader charge is not an oxidation state: in a salt it's usually smaller, and in an alloy it also counts how the atoms share the space.", "Our own script averages the atoms' charges, and gives any maximum of the density on a bond between two like atoms of a non-metal or metalloid to those atoms.", "Electrons between the atoms, as in an electride, count as an atom's unless the density has a maximum there."], "structure": {"cell": {"a": 2.92, "c": 12.327}, "sites": [["Ti", "4e", 0, 0, 0.1606], ["N", "4e", 0, 0, 0.3304], ["F", "2a", 0, 0, 0]], "relaxed_in": "r²SCAN", "starting_structure": "a calculated one from the Alexandria database"}, "values": {"mean_charges_e": {"Ti": 2.03, "N": -1.66, "F": -0.75}, "mean_basin_volumes_Å3": {"Ti": 7.4, "N": 12.4, "F": 12.9}}, "ground_state": {"method": "r²SCAN", "program": "our DFT code", "energy_above_hull_meV_per_atom": 0, "magnetic_order": "none"}, "run_times": {"this_property": ["Our DFT code, r²SCAN single point with Bader charges (5 atoms, 1,600 k-points): 9 s on 4 vCPUs (AMD EPYC)."]}}